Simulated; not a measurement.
{"formula": "MgAgIn", "space_group": "I4mm", "property": "relaxed structure and formation energy", "method": {"name": "r²SCAN", "program": "dft", "known_error": "On alloys and other crystals with few anions or none in our tests, it missed measured formation enthalpies by 0.05 eV per atom and volumes by 1.5% on average. Its competing phases and elements may have used any of our builds. Put on one zero, their energies agreed within 0.13 meV per atom in nine of ten, but about one magnetic run in fifty ended in another state."}, "notes": ["A learned potential took the relaxation's first steps, and DFT finished it. No distortion of lower symmetry was looked for, except any that an order of spins or orbitals brings, so the crystal may be unstable against one.", "The hull is built from a list of measured and predicted phases of these elements, in the same method. Most of those were relaxed by a learned potential and then loosely by DFT, which in a few left the potential's cell as it was.", "In our tests the cohesive energies of 22 transition metals missed by 0.4 eV per atom on average, and a compound carries its elements' errors in proportion.", "The states at the Fermi level are averaged over about 0.1 eV.", "The formation energy is relative to hcp Mg, fcc Ag and tetragonal In."], "values": {"formation_energy_eV_per_atom": -0.115, "energy_above_hull_meV_per_atom": 44, "cohesive_energy_eV_per_atom": 2.44, "band_gap_eV": 0.0, "states_at_fermi_level_per_eV_per_atom": 0.26, "unenhanced_sommerfeld_coefficient_mJ_per_K2_per_mol_of_atoms": 0.61, "density_g_per_cm3": 6.76, "volume_Å3_per_atom": 20.23, "magnetic_order": "none", "dimensions_of_bonding": 3, "is_polar": true, "nearest_neighbours_Å": {"Mg–In": 2.9, "Ag–In": 2.97}, "neighbours": {"Mg": "5 In (1 at 2.90 and 4 at 3.04 Å) and 5 Ag (4 at 2.97 and 1 at 3.04 Å)", "Ag": "5 In (1 at 2.97 and 4 at 3.00 Å) and 5 Mg (4 at 2.97 and 1 at 3.04 Å)", "In": "5 Mg (1 at 2.90 and 4 at 3.04 Å) and 5 Ag (1 at 2.97 and 4 at 3.00 Å)"}, "shortest_distances_of_other_pairs_Å": {"Mg–Mg": 3.69, "Ag–Ag": 3.69, "In–In": 3.69}, "lowest_mixture_of_other_formulas": [{"formula": "Mg5Ag6In", "space_group": "Immm", "share_of_atoms": 0.429, "formation_energy_eV_per_atom": -0.198, "structure_is_from": "Alexandria"}, {"formula": "Mg2In5", "space_group": "P4/mbm", "share_of_atoms": 0.333, "formation_energy_eV_per_atom": -0.096, "structure_is_by_analogy": true}, {"formula": "MgAg2In", "space_group": "Fm-3m", "share_of_atoms": 0.238, "formation_energy_eV_per_atom": -0.159, "structure_is_from": "the Materials Project"}], "energy_above_that_mixture_meV_per_atom": 40}, "structure": {"cell": {"a": 3.691, "c": 8.909}, "sites": [["Mg", "2a", 0, 0, 0], ["Ag", "2a", 0, 0, 0.3412], ["In", "2a", 0, 0, 0.6743]], "relaxed_in": "r²SCAN", "before_relaxation": {"source": "a calculated one from the Alexandria database", "space_group": "I4mm", "cell": {"a": 3.721, "c": 9.015}, "sites": [["Mg", "2a", 0, 0, 0], ["Ag", "2a", 0, 0, 0.3409], ["In", "2a", 0, 0, 0.674]]}}, "notes_on_the_results": {"notes": ["The crystal lies 44 meV per atom above another structure of this formula, one from Alexandria in space group P-62m. That structure has a formation energy of −0.159 eV per atom and 20.3 Å³ per atom, and is listed with 9 atoms in its primitive cell. On its own mesh of k-points, that structure's gap is zero in r²SCAN.", "No lower state came from starting with parallel spins."]}, "run_times": {"relaxation_and_ground_state": ["The learned potential PET-MAD, first guess at the structure, which DFT may not use (3 atoms): 9 s on 4 vCPUs (AMD EPYC).", "r²SCAN single point, 4 runs (3 atoms): from 8 s (512 k-points, light settings) to 13 s (512 k-points, spin-polarised, light settings) on 4 vCPUs (Intel Xeon), summing to 39 s.", "r²SCAN relaxation (3 atoms, 600 k-points, 5 steps): 16 s on 4 vCPUs (Intel Xeon).", "r²SCAN relaxation (3 atoms, 3,888 k-points, 6 steps): 11 s on 16 vCPUs (Intel Xeon).", "r²SCAN single point with band energies (3 atoms, 864 k-points, bands at 336 k-points): 17 s on 4 vCPUs (Intel Xeon).", "Together these used 8.3 vCPU-minutes."]}}